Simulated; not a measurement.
{"material": "Ag(001) on ZrO₂(001) (baddeleyite structure)", "family": "metal films on oxides and halides", "design": {"metal": "Ag(001)", "substrate": "ZrO2(001)"}, "interface": "Ag(001) on ZrO₂(001) (baddeleyite structure)", "metal_structure": "fcc", "model": "A clean film on a clean face, at 0 K. It is strained to a common cell with at least six of its atoms to a layer, and never to a smaller one or a multiple of that, even where the two lattices match, so it usually meets the face at many different sites. The work of adhesion is the work to part them, or twice the metal's surface energy if that is less. The contact angle follows from it by the Young–Dupré equation.", "method": "r²SCAN+rVV10 with PAW at 450 eV, in the DFT code. The learned potential PET-MAD searched for the face's reconstruction and the film's placing, and DFT relaxed the lowest that it found, with the ceramic's lower half held and the film's outer layers rigid. There is no dipole correction. Each material's crystal and surface energy, and an insulator's band edges, were calculated once beforehand, and aren't among this design's timed runs.", "check_against_measurements": {"summary": "The work of adhesion was compared with published wetting, mostly read at second hand (Harding 1970, Ogino 1973, Li 1992, Gladkikh 2015, and others). Nearly all is of liquid drops, whose works were divided by 0.78, the median ratio of the liquids' measured tensions to the calculated surface energies. On 46 pairs, changes were 0.73 J/m² off, against 0.84 for predicting none, but changes of substrate alone were no better than predicting none, and Fe, Co and Ni on silica came out about 1 J/m² too low. So the least change is supported only for a change of metal. A single contact angle, fitted to all pairs, does better, at 0.60. Pairs that reacted in the laboratory were left out, though some are allowed here, such as Ti on MgO. The angle was not scored, and the height and the barrier are unchecked. Three pairs that were found later, on Y₂O₃ and BaTiO₃, were missed by 0.4 to 0.6 J/m², and leave those figures nearly as they are. Only 16 of the listed crystals were compared, so the rest are unchecked, as are films of Sb, Bi and compounds.", "properties": {"work of adhesion": {"bar": "missed, with an error in a change of 0.73 J/m² where at most 0.45 was allowed, and 73% of signs right where 80% were needed", "least_change_taken_as_resolved": "0.8 J/m²"}}, "failed": {"a work of adhesion's change between two substrates": "an error in a change of 0.68 J/m², against a bar of 0.45 and 0.60 for predicting no change"}}, "work_of_adhesion_J_per_m2": 0.78, "work_to_part_J_per_m2": 0.78, "work_to_part_before_sides_relax_J_per_m2": 0.84, "work_to_part_by_PET_MAD_J_per_m2": 0.54, "given_back_as_sides_relax_J_per_m2": {"film": 0.01, "ceramic": 0.05}, "contact_angle_degrees": 113, "metal_surface_energy_J_per_m2": 1.29, "ceramic_surface_energy_mean_of_both_faces_J_per_m2": 1.85, "first_layer_above_highest_ceramic_atom_angstrom": 2.0, "first_layer_to_nearest_ceramic_atom": {"Ag–O": {"least_angstrom": 2.28, "mean_angstrom": 2.66, "film_atoms": 13, "film_atoms_near_the_least": 6, "near_means_within_angstrom": 0.35}, "Ag–Zr": {"least_angstrom": 3.01, "mean_angstrom": 3.35, "film_atoms": 13, "film_atoms_near_the_least": 6, "near_means_within_angstrom": 0.35}}, "in_the_top_angstrom_of_a_cell_of_the_bare_face": "2 O and 1 Zr", "area_angstrom2": 107.4, "film_principal_strains": [0.0072, -0.0124], "angle_as_laid_between_film_shortest_in_plane_bond_and_face_shortest_repeat_degrees": 34.2, "k_mesh": [3, 3, 1], "electron_barrier_with_HSE06_edges_eV": 1.11, "ceramic_HSE06_gap_on_its_mesh_eV": 5.23, "barrier_range_over_the_middle_atoms_eV": 0.47, "barrier_definition": "The bulk's HSE06 conduction edge, lined up on the electrostatic potential at the slab's middle atoms, less the slab's r²SCAN+rVV10 Fermi level. The range is the span of those atoms' line-ups. That span is between single sites of a thin, relaxed slab, and isn't the mean's error. In 173 test designs the innermost atoms alone moved the mean by at most about 0.25 eV.", "bulk_HSE06_and_r2SCAN_edges_seconds_on_16_CPUs": 103, "crystals": ["ZrO₂ is indexed in P21/c, with a = 5.131 Å, b = 5.232 Å, c = 5.290 Å, β = 99.2°, as DFT relaxed it."], "structure_relaxed_by_PET_MAD": {"cell_angstrom": [[10.261, 0.0, 0.0], [0.0, 10.465, 0.0], [0.0, 0.0, 29.359]], "elements": ["O", "O", "O", "O", "O", "O", "O", "O", "Zr", "Zr", "Zr", "Zr", "Zr", "Zr", "Zr", "Zr", "O", "O", "O", "O", "O", "O", "O", "O", "O", "O", "O", "O", "O", "O", "O", "O", "Zr", "Zr", "Zr", "Zr", "Zr", "Zr", "Zr", "Zr", "O", "O", "O", "O", "O", "O", "O", "O", "O", "O", "O", "O", "O", "O", "O", "O", "Zr", "Zr", "Zr", "Zr", "Zr", "Zr", "Zr", "Zr", "O", "O", "O", "O", "O", "O", "O", "O", "O", "O", "O", "O", "O", "O", "O", "O", "Zr", "Zr", "Zr", "Zr", "Zr", "Zr", "Zr", "Zr", "O", "O", "O", "O", "O", "O", "O", "O", "Ag", "Ag", "Ag", "Ag", "Ag", "Ag", "Ag", "Ag", "Ag", "Ag", "Ag", "Ag", "Ag", "Ag", "Ag", "Ag", "Ag", "Ag", "Ag", "Ag", "Ag", "Ag", "Ag", "Ag", "Ag", "Ag", "Ag", "Ag", "Ag", "Ag", "Ag", "Ag", "Ag", "Ag", "Ag", "Ag", "Ag", "Ag", "Ag", "Ag", "Ag", "Ag", "Ag", "Ag", "Ag", "Ag", "Ag", "Ag", "Ag", "Ag", "Ag", "Ag"], "positions_angstrom": [[1.502, 1.522, 5.5], [1.502, 6.755, 5.5], [6.633, 1.522, 5.5], [6.633, 6.755, 5.5], [3.831, 4.196, 5.853], [3.831, 9.428, 5.853], [8.961, 4.196, 5.853], [8.961, 9.428, 5.853], [0.28, 0.241, 6.418], [0.28, 5.473, 6.418], [5.411, 0.241, 6.418], [5.411, 5.473, 6.418], [2.656, 2.786, 6.655], [2.656, 8.018, 6.655], [7.787, 2.786, 6.655], [7.787, 8.018, 6.655], [4.166, 1.551, 7.164], [4.166, 6.784, 7.164], [9.296, 1.551, 7.164], [9.296, 6.784, 7.164], [1.073, 3.913, 7.59], [1.073, 9.145, 7.59], [6.204, 3.913, 7.59], [6.204, 9.145, 7.59], [1.43, 1.223, 8.071], [1.43, 6.456, 8.071], [6.561, 1.223, 8.071], [6.561, 6.456, 8.071], [3.413, 3.55, 8.598], [3.413, 8.782, 8.598], [8.543, 3.55, 8.598], [8.543, 8.782, 8.598], [5.085, 2.394, 9.004], [5.085, 7.626, 9.004], [10.216, 2.394, 9.004], [10.216, 7.626, 9.004], [2.214, 4.996, 9.369], [2.214, 10.229, 9.369], [7.345, 4.996, 9.369], [7.345, 10.229, 9.369], [3.872, 0.945, 9.763], [3.872, 6.177, 9.763], [9.002, 0.945, 9.763], [9.002, 6.177, 9.763], [0.624, 3.881, 10.402], [0.624, 9.114, 10.402], [5.754, 3.881, 10.402], [5.754, 9.114, 10.402], [1.079, 1.331, 10.759], [1.083, 6.558, 10.763], [6.213, 1.332, 10.751], [6.221, 6.559, 10.751], [2.996, 4.275, 11.271], [2.997, 9.508, 11.265], [8.129, 4.271, 11.264], [8.134, 9.501, 11.256], [4.639, 0.227, 11.657], [4.643, 5.454, 11.657], [9.769, 0.222, 11.66], [9.771, 5.448, 11.664], [1.764, 2.86, 12.034], [1.777, 8.084, 12.024], [6.896, 2.855, 12.026], [6.914, 8.079, 12.02], [3.431, 1.667, 12.478], [3.463, 6.915, 12.463], [8.564, 1.662, 12.482], [8.602, 6.91, 12.481], [0.28, 3.996, 13.005], [0.301, 9.224, 12.989], [5.408, 3.989, 12.992], [5.428, 9.221, 12.98], [0.656, 1.317, 13.532], [0.687, 6.546, 13.571], [5.783, 1.312, 13.506], [5.812, 6.541, 13.516], [2.667, 3.687, 13.916], [2.69, 8.918, 13.901], [7.818, 3.714, 13.895], [7.84, 8.941, 13.88], [4.201, 2.448, 14.352], [4.213, 7.666, 14.345], [9.321, 2.441, 14.363], [9.351, 7.684, 14.367], [1.468, 5.019, 14.714], [1.476, 10.26, 14.655], [6.6, 5.027, 14.677], [6.591, 10.242, 14.633], [3.078, 1.018, 15.247], [3.128, 6.228, 15.206], [8.137, 1.052, 15.247], [8.169, 6.31, 15.229], [5.329, 3.679, 15.55], [5.331, 8.954, 15.554], [0.16, 3.674, 15.581], [0.166, 9.024, 15.573], [18.686, 7.643, 17.682], [12.415, 8.448, 17.669], [10.039, 10.108, 17.652], [16.356, 9.31, 17.713], [13.934, 10.91, 17.573], [11.573, 12.541, 17.613], [9.193, 14.201, 17.654], [17.929, 11.721, 17.59], [15.556, 13.311, 17.688], [13.16, 14.955, 17.7], [10.831, 6.103, 17.662], [17.11, 15.754, 17.779], [14.778, 6.844, 17.678], [8.855, 5.676, 19.752], [12.788, 6.492, 19.74], [10.405, 8.106, 19.725], [16.715, 7.314, 19.752], [14.346, 8.927, 19.702], [11.996, 10.52, 19.678], [9.631, 12.105, 19.674], [18.311, 9.719, 19.685], [15.937, 11.322, 19.669], [13.574, 12.901, 19.687], [11.205, 14.514, 19.724], [17.548, 13.691, 19.71], [15.144, 15.316, 19.759], [18.705, 7.689, 21.821], [12.39, 8.494, 21.821], [10.022, 10.104, 21.821], [16.337, 9.299, 21.821], [13.969, 10.909, 21.821], [11.601, 12.519, 21.821], [9.233, 14.128, 21.821], [17.916, 11.714, 21.821], [15.548, 13.324, 21.821], [13.18, 14.934, 21.821], [10.812, 6.079, 21.821], [17.126, 15.738, 21.821], [14.758, 6.884, 21.821], [8.838, 5.676, 23.859], [12.785, 6.481, 23.859], [10.417, 8.091, 23.859], [16.732, 7.286, 23.859], [14.364, 8.896, 23.859], [11.996, 10.506, 23.859], [9.628, 12.116, 23.859], [18.31, 9.701, 23.859], [15.942, 11.311, 23.859], [13.574, 12.921, 23.859], [11.206, 14.531, 23.859], [17.521, 13.726, 23.859], [15.153, 15.336, 23.859]]}, "structure_relaxed_by_DFT": {"cell_angstrom": [[10.261, 0.0, 0.0], [0.0, 10.465, 0.0], [0.0, 0.0, 29.359]], "elements": ["O", "O", "O", "O", "O", "O", "O", "O", "Zr", "Zr", "Zr", "Zr", "Zr", "Zr", "Zr", "Zr", "O", "O", "O", "O", "O", "O", "O", "O", "O", "O", "O", "O", "O", "O", "O", "O", "Zr", "Zr", "Zr", "Zr", "Zr", "Zr", "Zr", "Zr", "O", "O", "O", "O", "O", "O", "O", "O", "O", "O", "O", "O", "O", "O", "O", "O", "Zr", "Zr", "Zr", "Zr", "Zr", "Zr", "Zr", "Zr", "O", "O", "O", "O", "O", "O", "O", "O", "O", "O", "O", "O", "O", "O", "O", "O", "Zr", "Zr", "Zr", "Zr", "Zr", "Zr", "Zr", "Zr", "O", "O", "O", "O", "O", "O", "O", "O", "Ag", "Ag", "Ag", "Ag", "Ag", "Ag", "Ag", "Ag", "Ag", "Ag", "Ag", "Ag", "Ag", "Ag", "Ag", "Ag", "Ag", "Ag", "Ag", "Ag", "Ag", "Ag", "Ag", "Ag", "Ag", "Ag", "Ag", "Ag", "Ag", "Ag", "Ag", "Ag", "Ag", "Ag", "Ag", "Ag", "Ag", "Ag", "Ag", "Ag", "Ag", "Ag", "Ag", "Ag", "Ag", "Ag", "Ag", "Ag", "Ag", "Ag", "Ag", "Ag"], "positions_angstrom": [[1.502, 1.522, 5.5], [1.502, 6.755, 5.5], [6.633, 1.522, 5.5], [6.633, 6.755, 5.5], [3.831, 4.196, 5.853], [3.831, 9.428, 5.853], [8.961, 4.196, 5.853], [8.961, 9.428, 5.853], [0.28, 0.241, 6.418], [0.28, 5.473, 6.418], [5.411, 0.241, 6.418], [5.411, 5.473, 6.418], [2.656, 2.786, 6.655], [2.656, 8.018, 6.655], [7.787, 2.786, 6.655], [7.787, 8.018, 6.655], [4.166, 1.551, 7.164], [4.166, 6.784, 7.164], [9.296, 1.551, 7.164], [9.296, 6.784, 7.164], [1.073, 3.913, 7.59], [1.073, 9.145, 7.59], [6.204, 3.913, 7.59], [6.204, 9.145, 7.59], [1.43, 1.223, 8.071], [1.43, 6.456, 8.071], [6.561, 1.223, 8.071], [6.561, 6.456, 8.071], [3.413, 3.55, 8.598], [3.413, 8.782, 8.598], [8.543, 3.55, 8.598], [8.543, 8.782, 8.598], [5.085, 2.394, 9.004], [5.085, 7.626, 9.004], [10.216, 2.394, 9.004], [10.216, 7.626, 9.004], [2.214, 4.996, 9.369], [2.214, 10.229, 9.369], [7.345, 4.996, 9.369], [7.345, 10.229, 9.369], [3.872, 0.945, 9.763], [3.872, 6.177, 9.763], [9.002, 0.945, 9.763], [9.002, 6.177, 9.763], [0.624, 3.881, 10.402], [0.624, 9.114, 10.402], [5.754, 3.881, 10.402], [5.754, 9.114, 10.402], [1.078, 1.338, 10.718], [1.079, 6.567, 10.722], [6.211, 1.338, 10.713], [6.216, 6.567, 10.712], [2.986, 4.29, 11.258], [2.988, 9.522, 11.254], [8.122, 4.285, 11.252], [8.126, 9.514, 11.246], [4.644, 0.234, 11.668], [4.646, 5.463, 11.669], [9.777, 0.228, 11.671], [9.777, 5.458, 11.678], [1.76, 2.86, 12.047], [1.77, 8.086, 12.04], [6.898, 2.855, 12.04], [6.908, 8.081, 12.036], [3.442, 1.691, 12.421], [3.461, 6.934, 12.409], [8.575, 1.681, 12.426], [8.597, 6.924, 12.429], [0.262, 4.001, 12.983], [0.281, 9.235, 12.97], [5.398, 4.0, 12.962], [5.414, 9.236, 12.959], [0.67, 1.313, 13.466], [0.686, 6.545, 13.491], [5.797, 1.316, 13.452], [5.812, 6.549, 13.451], [2.641, 3.66, 13.906], [2.66, 8.897, 13.893], [7.795, 3.683, 13.891], [7.809, 8.914, 13.88], [4.202, 2.452, 14.33], [4.202, 7.662, 14.332], [9.326, 2.433, 14.345], [9.352, 7.676, 14.354], [1.45, 5.023, 14.71], [1.461, 10.263, 14.664], [6.588, 5.036, 14.668], [6.574, 10.24, 14.638], [3.108, 0.979, 15.162], [3.128, 6.192, 15.134], [8.177, 1.002, 15.161], [8.196, 6.269, 15.162], [5.308, 3.68, 15.492], [5.312, 8.912, 15.501], [0.188, 3.613, 15.547], [0.186, 8.951, 15.534], [18.687, 7.667, 17.589], [12.394, 8.465, 17.545], [10.01, 10.158, 17.512], [16.379, 9.331, 17.618], [13.94, 10.877, 17.462], [11.576, 12.526, 17.452], [9.15, 14.193, 17.548], [17.88, 11.732, 17.487], [15.526, 13.282, 17.6], [13.15, 14.947, 17.58], [10.821, 6.094, 17.552], [17.085, 15.764, 17.658], [14.77, 6.862, 17.567], [8.848, 5.677, 19.62], [12.772, 6.5, 19.604], [10.395, 8.103, 19.593], [16.704, 7.308, 19.624], [14.326, 8.919, 19.572], [11.976, 10.522, 19.541], [9.628, 12.124, 19.54], [18.316, 9.721, 19.571], [15.92, 11.322, 19.564], [13.547, 12.912, 19.559], [11.201, 14.518, 19.588], [17.537, 13.711, 19.588], [15.125, 15.329, 19.627], [18.694, 7.694, 21.653], [12.38, 8.499, 21.653], [10.012, 10.109, 21.653], [16.326, 9.304, 21.653], [13.958, 10.914, 21.653], [11.59, 12.524, 21.653], [9.222, 14.134, 21.653], [17.905, 11.719, 21.653], [15.537, 13.329, 21.653], [13.169, 14.939, 21.653], [10.801, 6.084, 21.653], [17.116, 15.744, 21.653], [14.748, 6.889, 21.653], [8.828, 5.682, 23.691], [12.774, 6.487, 23.691], [10.406, 8.097, 23.691], [16.721, 7.292, 23.691], [14.353, 8.902, 23.691], [11.985, 10.512, 23.691], [9.617, 12.122, 23.691], [18.3, 9.707, 23.691], [15.932, 11.317, 23.691], [13.564, 12.927, 23.691], [11.196, 14.537, 23.691], [17.51, 13.732, 23.691], [15.142, 15.342, 23.691]]}, "run_times": ["search of a film's placings with PET-MAD (148 atoms): 94 s on 16 vCPUs (AMD EPYC).", "r²SCAN+rVV10 relaxation of a slab, 5 runs (52 to 148 atoms): 62 to 1,027 s each on 16 vCPUs (AMD EPYC).", "r²SCAN+rVV10 levels of a slab (148 atoms): 149 s on 16 vCPUs (AMD EPYC)."]}